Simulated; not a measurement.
{"material": "amorphous Si₇₂Al₂₈ oxynitride with 13% N", "family": "silicate, aluminate and oxynitride glasses", "design": {"Al": 28, "Mg": 0, "Sr": 0, "La": 0, "Y": 0, "Sc": 0, "Ta": 0, "Ti": 0, "nitrogen": 13}, "nominal_atomic_percent": {"Si": 26.21, "Al": 10.2, "O": 55.32, "N": 8.27}, "method": "A learned potential (a NEP fitted to r²SCAN) cooled 16 melts of about 401 atoms from 3959 K at 7 K/ps in LAMMPS. Anions were kept from pairing in the melts, and any percentage of N in the name is of the anions. The densities and neighbours are the potential's, at 300 K, over the 16 that stayed amorphous. The mean coordination counts the anions around a cation, which lie within 2.4 Å of Al and 2.1 Å of Si, or 0.1 Å more for nitrogen. The neighbours are counted in the same way. The rest are means over small cells, which the potential quenched faster. r²SCAN in the DFT code relaxed the atoms without spin, in a cell whose volume the potential had set, and HSE06 was run on the result. A gap lies between a cell's highest filled and lowest empty levels at Γ, so tail and defect states count. The formation energy is from the elements' crystals and O₂ and N₂ molecules, with no correction. The quench is many orders of magnitude faster than any real melt's, and the glass has no hydrogen or pores, so a deposited film may be denser or lighter. This composition may crystallise, unmix or lose nitrogen when it is really melted.", "check_against_measurements": {"summary": "This method's density was compared with 56 measurements on bulk silicate, aluminate and oxynitride glasses, of which 23 were new after the potential's last refit. It was 4% low on average and 11% low at worst, in the only glass with Ta, and a change between two glasses was off by 3.7% (root mean square). Only one glass had Ti, and every one with nitrogen also had Mg, Sr, Sc, Y or La. The number density is the same quantity over the known mean mass, so it has the same errors. No deposited film was compared, and nor was any gap, formation energy or coordination number.", "properties": {"density": {"bar": "met", "least_change_taken_as_resolved": "8%"}, "number density": {"bar": "met", "least_change_taken_as_resolved": "8%"}}}, "density_g_per_cm3": {"mean": 2.475, "standard_error": 0.009}, "atoms_per_nm3": {"mean": 74.075, "standard_error": 0.272}, "mean_coordination": {"mean": 4.033, "standard_error": 0.004}, "formation_energy_ev_per_atom": {"mean": -2.657, "standard_error": 0.014}, "r2scan_gap_ev": {"mean": 4.168, "standard_error": 0.122}, "hse06_gap_ev": {"mean": 5.137, "standard_error": 0.125}, "each_glass_density_g_per_cm3": [2.484, 2.522, 2.482, 2.428, 2.445, 2.48, 2.486, 2.503, 2.489, 2.468, 2.435, 2.47, 2.453, 2.416, 2.478, 2.562], "neighbours": {"Al": {"O": {"number": 3.544, "distance_angstrom": 1.805}, "N": {"number": 0.57, "distance_angstrom": 1.88}}, "Si": {"O": {"number": 3.257, "distance_angstrom": 1.633}, "N": {"number": 0.743, "distance_angstrom": 1.725}}}, "small_cells": {"asked": 6, "relaxed": 6, "with_hse06": 6, "whose_relaxation_ended_early": 0, "with_crystalline_order": 0}, "run_times": ["a learned potential's quench at 7 K/ps in LAMMPS, 4 melts to a run, 4 runs (401 atoms): 3,378 to 3,514 s each on 4 vCPUs (AMD EPYC).", "a learned potential's quench of 6 small cells in LAMMPS (77 atoms): 244 s on 4 vCPUs (Intel Xeon).", "r²SCAN relaxation, 6 runs (77 to 82 atoms): 20 to 59 s each on 16 vCPUs (AMD EPYC, Intel Xeon).", "r²SCAN single point, 6 runs (77 to 82 atoms): 5 to 13 s each on 16 vCPUs (AMD EPYC, Intel Xeon).", "HSE06 single point, 6 runs (77 to 82 atoms): 13 to 63 s each on 16 vCPUs (AMD EPYC, Intel Xeon)."]}